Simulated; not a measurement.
{"formula": "CaLaMgAl2Si3O12(OH)", "space_group": "P2_1/m", "property": "electric field gradients and quadrupole couplings", "method": {"name": "r²SCAN", "program": "dft", "known_error": "In our tests on 74 crystals, 83 quadrupole couplings of various elements lay typically 10% from the measured ones, and within 25% four times in five, though small ones can be far off."}, "notes": ["The gradients are for atoms at rest. Vzz is the tensor's principal value of largest size. A coupling is the size of eQVzz/h, for the isotope's tabulated quadrupole moment Q (Stone, IAEA, INDC(NDS)-0833, 2021). A site's number counts its element's sites in the structure's order.", "Our tests had no ²H. Where water or a CH₃, NH₃ or NH₄ group turns, a measured coupling is an average, and can be far smaller.", "The remaining notes are on the crystal's structure and ground state.", "The gap in r²SCAN is typically 20 to 30% too narrow, by our tests."], "caution": "Some of these results are doubtful; see the notes after them.", "values": {"sites": {"Ca": {"Vzz_1e21_V_per_m2": -4.73, "asymmetry": 0.27, "isotope": "43Ca", "quadrupole_coupling_size_MHz": 4.67, "highest_NQR_line_MHz": 0.993}, "La": {"Vzz_1e21_V_per_m2": -17.6, "asymmetry": 0.17, "isotope": "139La", "quadrupole_coupling_size_MHz": 87.7, "highest_NQR_line_MHz": 18.7}, "Mg": {"Vzz_1e21_V_per_m2": -2.8, "asymmetry": 0.18, "isotope": "25Mg", "quadrupole_coupling_size_MHz": 13.5, "highest_NQR_line_MHz": 4.02}, "Al1": {"Vzz_1e21_V_per_m2": 1.05, "asymmetry": 0.92, "Vzz_axis": "towards a neighbouring O", "isotope": "27Al", "quadrupole_coupling_size_MHz": 3.73, "highest_NQR_line_MHz": 1.0}, "Al2": {"Vzz_1e21_V_per_m2": -4.53, "asymmetry": 0.2, "Vzz_axis": "towards a neighbouring O", "isotope": "27Al", "quadrupole_coupling_size_MHz": 16.1, "highest_NQR_line_MHz": 4.78}, "H": {"Vzz_1e21_V_per_m2": 3.18, "asymmetry": 0.03, "isotope": "2H", "quadrupole_coupling_size_MHz": 0.22, "highest_NQR_line_MHz": 0.167}, "Si1": {"Vzz_1e21_V_per_m2": 2.56, "asymmetry": 0.38}, "Si2": {"Vzz_1e21_V_per_m2": -2.36, "asymmetry": 0.87}, "Si3": {"Vzz_1e21_V_per_m2": 1.81, "asymmetry": 0.62}, "O1": {"Vzz_1e21_V_per_m2": -3.14, "asymmetry": 0.46, "isotope": "17O", "quadrupole_coupling_size_MHz": 1.95, "highest_NQR_line_MHz": 0.562}, "O2": {"Vzz_1e21_V_per_m2": 10.8, "asymmetry": 0.35, "isotope": "17O", "quadrupole_coupling_size_MHz": 6.71, "highest_NQR_line_MHz": 1.97}, "O3": {"Vzz_1e21_V_per_m2": 4.3, "asymmetry": 0.48, "isotope": "17O", "quadrupole_coupling_size_MHz": 2.66, "highest_NQR_line_MHz": 0.767}, "O4": {"Vzz_1e21_V_per_m2": 3.32, "asymmetry": 0.02, "isotope": "17O", "quadrupole_coupling_size_MHz": 2.06, "highest_NQR_line_MHz": 0.617}, "O5": {"Vzz_1e21_V_per_m2": 8.21, "asymmetry": 0.07, "isotope": "17O", "quadrupole_coupling_size_MHz": 5.08, "highest_NQR_line_MHz": 1.52}, "O6": {"Vzz_1e21_V_per_m2": -6.02, "asymmetry": 0.98, "isotope": "17O", "quadrupole_coupling_size_MHz": 3.73, "highest_NQR_line_MHz": 0.99}, "O7": {"Vzz_1e21_V_per_m2": 5.53, "asymmetry": 0.72, "isotope": "17O", "quadrupole_coupling_size_MHz": 3.42, "highest_NQR_line_MHz": 0.949}, "O8": {"Vzz_1e21_V_per_m2": 4.79, "asymmetry": 0.3, "isotope": "17O", "quadrupole_coupling_size_MHz": 2.97, "highest_NQR_line_MHz": 0.874}, "O9": {"Vzz_1e21_V_per_m2": 5.12, "asymmetry": 0.35, "isotope": "17O", "quadrupole_coupling_size_MHz": 3.17, "highest_NQR_line_MHz": 0.929}, "O10": {"Vzz_1e21_V_per_m2": 4.41, "asymmetry": 0.19, "isotope": "17O", "quadrupole_coupling_size_MHz": 2.73, "highest_NQR_line_MHz": 0.813}}}, "structure": {"cell": {"a": 8.921, "b": 5.667, "c": 10.113, "beta": 114.45}, "sites": [["Ca", "2e", 0.2368, 0.25, 0.348], ["La", "2e", 0.4071, 0.25, 0.0741], ["Mg", "2e", 0.2922, 0.25, 0.711], ["Al", "2a", 0, 0, 0], ["Al", "2c", 0, 0, 0.5], ["H", "2e", 0.0552, 0.25, 0.8183], ["Si", "2e", 0.6643, 0.25, 0.4612], ["Si", "2e", 0.6846, 0.25, 0.7821], ["Si", "2e", 0.8178, 0.25, 0.1815], ["O", "2e", 0.0465, 0.25, 0.6253], ["O", "2e", 0.079, 0.25, 0.9226], ["O", "2e", 0.4884, 0.25, 0.3259], ["O", "2e", 0.535, 0.25, 0.8295], ["O", "2e", 0.6233, 0.25, 0.6058], ["O", "2e", 0.9367, 0.25, 0.0926], ["O", "2e", 0.9565, 0.25, 0.3519], ["O", "4f", 0.2058, 0.5114, 0.1567], ["O", "4f", 0.2347, 0.5071, 0.5352], ["O", "4f", 0.3058, 0.5246, 0.8588]], "relaxed_in": "r²SCAN", "starting_structure": "a calculated one from the Materials Project"}, "ground_state": {"method": "r²SCAN", "program": "dft", "energy_above_hull_meV_per_atom": 0, "magnetic_order": "none"}, "notes_on_the_results": {"notes": ["By Löwdin's projections, Al1's p orbital along the axis of Vzz holds 0.41 electrons, and the two across it 0.43 each on average; Al2's p orbital along the axis of Vzz holds 0.45 electrons, and the two across it 0.42 each on average. These counts move charge from anions to cations, so they compare only between sites with like neighbours, and to about 0.03 electron. In our tests an imbalance of under 0.2 electron followed the gradient poorly.", "Where the asymmetry is near 1, Vzz's sign and axis say little."]}, "run_times": {"this_property": ["r²SCAN single point with electric field gradients (44 atoms, 96 k-points): 18 s on 16 vCPUs (AMD EPYC).", "r²SCAN single point (44 atoms, 96 k-points): 34 s on 16 vCPUs (AMD EPYC).", "Together these used 14 vCPU-minutes."]}}